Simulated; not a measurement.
{"material": "monolayer GeS on PtTe₂", "family": "contacts to monolayer semiconductors", "design": {"channel": "GeS", "contact": "PtTe2", "face": null}, "system": "monolayer GeS on PtTe₂", "channel": "GeS", "contact": "PtTe₂", "contact_structure": "1T", "contact_face": "(0001)", "method": "One unstrained sheet on a slab of the contact, relaxed in r²SCAN+rVV10 by our DFT code, with 0.1 eV of Gaussian smearing, from a structure that the learned potential PET-MAD had chosen and relaxed. The free sheet's HSE06 band edges, with spin–orbit shifts from r²SCAN in VASP, are placed by the electrostatic potential at the sheet's innermost atoms. The values are the cells' weighted mean.", "check_against_measurements": {"summary": "Against published spectra of 18 monolayers on clean conductors (such as those of Bruix et al.), hole barriers were 0.20 eV off (root mean square, and 0.64 at worst), and the change from one channel to another 0.13 eV off, while three monolayer transistors' electron barriers (Xing et al. and Liu et al.) were 0.16 to 0.63 eV under the calculated ones. The change from one contact to another is much less sure: in those spectra it was 0.23 eV off, no better than predicting no change (0.20), and in devices, mostly of thicker flakes that were calculated as one sheet, it was 0.34 eV off against 0.42, a gain that rests on one laboratory's series, with only 5 of 14 large calculated changes measured at half their size or more. One more measured contact gave no result, as its relaxation didn't settle. A later comparison, with one spectrum each of MoSSe, WSSe, PtTe₂, phosphorene, arsenene and PbI₂ (such as that of Sakano et al.), was worse: their hole barriers were 0.38 eV off (0.73 for phosphorene), and a change of channel 0.41 eV, against 0.73 for predicting none. Beyond those, only the dichalcogenides of Mo and W, PtSe₂, InSe and GaSe were compared. The other properties, the metallic compounds and most of the other contacts weren't.", "properties": {"electron barrier": {"bar": "missed, with an error of 0.23 eV in a change of contact in spectra, against 0.20 for predicting no change, though it met the bar in devices and, over all the spectra, for a change of channel", "least_change_taken_as_resolved": "0.45 eV"}, "hole barrier": {"bar": "missed, with an error of 0.23 eV in a change of contact in spectra, against 0.20 for predicting no change, though it met the bar in devices and, over all the spectra, for a change of channel", "least_change_taken_as_resolved": "0.45 eV"}}, "failed": {"a barrier's change between two contacts, against spectra": "an error in a change of 0.23 eV, against a bar of 0.40 and 0.20 for predicting no change, though it beat that against devices"}}, "limits": "This is an ideal, clean and static contact to an undoped sheet, unlike a metal that is evaporated straight onto one. The free sheet's edges are moved rigidly, which leaves out the contact's screening of the gap and the mixing of their states. Barriers read from transistors can be far lower. Only pure Fe, Co and Ni have spin, and no charge density wave is looked for, though a contact's free top layer can relax into one. The sheet can shift one thin slab's work function by up to about 0.3 eV.", "definitions": "The electron barrier is the sheet's conduction edge less the Fermi level, and the hole barrier the Fermi level less its valence edge. The spacing is between the two facing planes of atoms. The work of separation parts the two without letting either relax.", "free_sheet": {"structure": "puckered", "lattice_A": [3.532, 4.607], "ionisation_energy_eV": 5.555, "electron_affinity_eV": 3.155}, "values": {"electron_barrier_eV": 1.158, "hole_barrier_eV": 1.241, "work_function_of_slab_underside_eV": 4.388, "vacuum_level_change_on_adding_sheet_eV": -0.021, "rigid_work_of_separation_J_per_m2": 0.333, "spacing_between_outer_planes_A": 3.205}, "cells": [{"contact_thickness": "2 layers", "contact_strains": [0.0093, -0.023], "area_A2": 97.64, "weight": 0.622, "values": {"electron_barrier_eV": 1.153, "hole_barrier_eV": 1.247, "work_function_of_slab_underside_eV": 4.38, "vacuum_level_change_on_adding_sheet_eV": -0.019, "rigid_work_of_separation_J_per_m2": 0.334, "spacing_between_outer_planes_A": 3.213}, "largest_force_eV_per_A": 0.013, "structure_from_learned_potential": {"cell_A": [[-7.065, 0.0, 0.0], [-3.532, -13.82, 0.0], [0.0, 0.0, 28.336]], "symbols": ["Ge", "Ge", "S", "S", "Ge", "Ge", "S", "S", "Ge", "Ge", "S", "S", "Ge", "Ge", "S", "S", "Ge", "Ge", "S", "S", "Ge", "Ge", "S", "S", "Te", "Te", "Te", "Te", "Te", "Te", "Te", "Pt", "Pt", "Pt", "Pt", "Pt", "Pt", "Pt", "Te", "Te", "Te", "Te", "Te", "Te", "Te", "Te", "Te", "Te", "Te", "Te", "Te", "Te", "Pt", "Pt", "Pt", "Pt", "Pt", "Pt", "Pt", "Te", "Te", "Te", "Te", "Te", "Te", "Te"], "positions_A": [[-12.759, -14.547, 18.646], [-10.97, -12.216, 21.256], [-12.727, -13.836, 20.951], [-10.962, -11.539, 18.933], [-12.748, -9.94, 18.645], [-10.969, -7.628, 21.301], [-12.73, -9.234, 20.95], [-10.962, -6.949, 18.991], [-9.171, -14.549, 18.661], [-7.436, -12.244, 21.331], [-9.208, -13.839, 20.96], [-7.434, -11.554, 19.028], [-9.178, -9.935, 18.647], [-7.435, -7.628, 21.3], [-9.202, -9.231, 20.956], [-7.434, -6.923, 18.992], [-9.205, -5.324, 18.664], [-7.436, -3.002, 21.267], [-9.196, -4.622, 20.971], [-7.434, -2.314, 18.943], [-5.653, -5.33, 18.659], [-3.905, -3.03, 21.336], [-5.673, -4.624, 20.961], [-3.901, -2.358, 19.03], [-7.203, -3.964, 15.437], [-3.656, -1.955, 15.423], [-0.148, 0.002, 15.433], [-7.192, -7.913, 15.416], [-3.668, -5.914, 15.424], [-7.187, -11.836, 15.407], [-3.682, -9.866, 15.416], [-6.002, -5.922, 14.022], [-2.466, -3.945, 14.029], [-6.002, -1.971, 14.042], [-6.001, -9.87, 13.995], [-2.467, -7.896, 14.027], [-5.998, -13.816, 14.009], [-9.533, -11.842, 14.03], [-4.804, -3.939, 12.652], [-1.261, -1.979, 12.652], [-8.342, -13.818, 12.647], [-4.796, -7.889, 12.635], [-8.334, -5.921, 12.651], [-4.792, -11.849, 12.633], [-8.342, -9.869, 12.638], [-7.065, -3.949, 9.788], [-3.532, -1.974, 9.788], [0.0, 0.0, 9.788], [-7.065, -7.897, 9.788], [-3.532, -5.923, 9.788], [-7.065, -11.846, 9.788], [-3.532, -9.872, 9.788], [-5.888, -5.923, 8.403], [-2.355, -3.949, 8.403], [-5.888, -1.974, 8.403], [-5.888, -9.872, 8.403], [-2.355, -7.897, 8.403], [-5.888, -13.82, 8.403], [-9.42, -11.846, 8.403], [-4.71, -3.949, 7.0], [-1.178, -1.974, 7.0], [-8.242, -13.82, 7.0], [-4.71, -7.897, 7.0], [-8.242, -5.923, 7.0], [-4.71, -11.846, 7.0], [-8.242, -9.872, 7.0]]}, "structure_after_dft": {"cell_A": [[-7.065, 0.0, 0.0], [-3.532, -13.82, 0.0], [0.0, 0.0, 28.336]], "symbols": ["Ge", "Ge", "S", "S", "Ge", "Ge", "S", "S", "Ge", "Ge", "S", "S", "Ge", "Ge", "S", "S", "Ge", "Ge", "S", "S", "Ge", "Ge", "S", "S", "Te", "Te", "Te", "Te", "Te", "Te", "Te", "Pt", "Pt", "Pt", "Pt", "Pt", "Pt", "Pt", "Te", "Te", "Te", "Te", "Te", "Te", "Te", "Te", "Te", "Te", "Te", "Te", "Te", "Te", "Pt", "Pt", "Pt", "Pt", "Pt", "Pt", "Pt", "Te", "Te", "Te", "Te", "Te", "Te", "Te"], "positions_A": [[-12.75, -14.541, 18.542], [-10.954, -12.22, 21.133], [-12.708, -13.843, 20.86], [-10.947, -11.543, 18.809], [-12.74, -9.941, 18.544], [-10.954, -7.624, 21.173], [-12.714, -9.232, 20.856], [-10.948, -6.962, 18.86], [-9.149, -14.543, 18.559], [-7.418, -12.255, 21.227], [-9.192, -13.841, 20.871], [-7.42, -11.56, 18.93], [-9.158, -9.934, 18.565], [-7.417, -7.631, 21.186], [-9.187, -9.232, 20.878], [-7.42, -6.922, 18.878], [-9.194, -5.321, 18.56], [-7.419, -3.005, 21.139], [-9.178, -4.625, 20.877], [-7.417, -2.31, 18.815], [-5.64, -5.331, 18.555], [-3.888, -3.031, 21.218], [-5.657, -4.624, 20.865], [-3.885, -2.364, 18.915], [-7.193, -3.965, 15.352], [-3.635, -1.966, 15.339], [-0.139, -0.005, 15.35], [-7.178, -7.913, 15.34], [-3.652, -5.92, 15.335], [-7.166, -11.846, 15.336], [-3.669, -9.871, 15.336], [-5.992, -5.927, 13.939], [-2.453, -3.951, 13.937], [-5.99, -1.977, 13.957], [-5.99, -9.874, 13.919], [-2.454, -7.902, 13.943], [-5.986, -13.822, 13.924], [-9.519, -11.849, 13.953], [-4.794, -3.946, 12.593], [-1.25, -1.981, 12.589], [-8.33, -13.823, 12.593], [-4.788, -7.896, 12.58], [-8.323, -5.928, 12.589], [-4.781, -11.851, 12.578], [-8.329, -9.878, 12.587], [-7.065, -3.949, 9.967], [-3.532, -1.974, 9.967], [0.0, 0.0, 9.967], [-7.065, -7.897, 9.967], [-3.532, -5.923, 9.967], [-7.065, -11.846, 9.967], [-3.532, -9.872, 9.967], [-5.888, -5.923, 8.614], [-2.355, -3.949, 8.614], [-5.888, -1.974, 8.614], [-5.888, -9.872, 8.614], [-2.355, -7.897, 8.614], [-5.888, -13.82, 8.614], [-9.42, -11.846, 8.614], [-4.71, -3.949, 7.212], [-1.178, -1.974, 7.212], [-8.242, -13.82, 7.212], [-4.71, -7.897, 7.212], [-8.242, -5.923, 7.212], [-4.71, -11.846, 7.212], [-8.242, -9.872, 7.212]]}}, {"contact_thickness": "2 layers", "contact_strains": [0.0132, 0.0093], "area_A2": 130.19, "weight": 0.378, "values": {"electron_barrier_eV": 1.167, "hole_barrier_eV": 1.233, "work_function_of_slab_underside_eV": 4.4, "vacuum_level_change_on_adding_sheet_eV": -0.025, "rigid_work_of_separation_J_per_m2": 0.331, "spacing_between_outer_planes_A": 3.192}, "largest_force_eV_per_A": 0.008, "structure_from_learned_potential": {"cell_A": [[-7.065, 0.0, 0.0], [-3.532, -18.427, 0.0], [0.0, 0.0, 28.095]], "symbols": ["Ge", "Ge", "S", "S", "Ge", "Ge", "S", "S", "Ge", "Ge", "S", "S", "Ge", "Ge", "S", "S", "Ge", "Ge", "S", "S", "Ge", "Ge", "S", "S", "Ge", "Ge", "S", "S", "Ge", "Ge", "S", "S", "Te", "Te", "Te", "Te", "Te", "Te", "Te", "Te", "Te", "Pt", "Pt", "Pt", "Pt", "Pt", "Pt", "Pt", "Pt", "Pt", "Te", "Te", "Te", "Te", "Te", "Te", "Te", "Te", "Te", "Te", "Te", "Te", "Te", "Te", "Te", "Te", "Te", "Te", "Pt", "Pt", "Pt", "Pt", "Pt", "Pt", "Pt", "Pt", "Pt", "Te", "Te", "Te", "Te", "Te", "Te", "Te", "Te", "Te"], "positions_A": [[-15.955, -30.697, 18.388], [-14.21, -28.385, 21.05], [-15.976, -29.987, 20.696], [-14.206, -27.679, 18.742], [-15.978, -26.08, 18.406], [-14.209, -23.761, 21.02], [-15.971, -25.378, 20.713], [-14.208, -23.069, 18.699], [-15.999, -21.48, 18.404], [-14.212, -19.151, 21.003], [-15.968, -20.776, 20.71], [-14.209, -18.472, 18.677], [-12.456, -30.694, 18.397], [-10.675, -28.38, 21.041], [-12.438, -29.987, 20.703], [-10.673, -27.702, 18.728], [-12.432, -26.082, 18.405], [-10.679, -23.785, 21.082], [-12.446, -25.381, 20.711], [-10.677, -23.11, 18.776], [-12.416, -21.483, 18.405], [-10.679, -19.19, 21.095], [-12.452, -20.777, 20.708], [-10.675, -18.504, 18.794], [-12.413, -16.884, 18.4], [-10.68, -14.578, 21.077], [-12.451, -16.171, 20.703], [-10.675, -13.883, 18.776], [-8.937, -16.877, 18.398], [-7.144, -14.546, 21.006], [-8.901, -16.166, 20.703], [-7.141, -13.873, 18.682], [-7.047, -4.073, 15.198], [-3.526, -2.046, 15.212], [0.023, 0.026, 15.185], [-7.056, -8.176, 15.193], [-3.522, -6.154, 15.205], [-7.061, -12.277, 15.186], [-3.514, -10.248, 15.187], [-7.061, -16.369, 15.194], [-3.51, -14.323, 15.176], [-5.879, -6.134, 13.841], [-2.349, -4.087, 13.851], [-5.877, -2.037, 13.835], [-5.878, -10.23, 13.838], [-2.35, -8.185, 13.831], [-5.877, -14.323, 13.833], [-2.346, -12.279, 13.81], [-5.878, -18.417, 13.845], [-9.409, -16.37, 13.813], [-4.7, -4.09, 12.507], [-1.177, -2.038, 12.502], [-8.228, -18.426, 12.494], [-4.706, -8.182, 12.499], [-1.175, -6.129, 12.499], [-4.709, -12.274, 12.486], [-8.233, -10.226, 12.485], [-4.71, -16.371, 12.488], [-8.229, -14.327, 12.479], [-7.065, -4.095, 9.709], [-3.532, -2.047, 9.709], [0.0, 0.0, 9.709], [-7.065, -8.19, 9.709], [-3.532, -6.142, 9.709], [-7.065, -12.285, 9.709], [-3.532, -10.237, 9.709], [-7.065, -16.379, 9.709], [-3.532, -14.332, 9.709], [-5.888, -6.142, 8.362], [-2.355, -4.095, 8.362], [-5.888, -2.047, 8.362], [-5.888, -10.237, 8.362], [-2.355, -8.19, 8.362], [-5.888, -14.332, 8.362], [-2.355, -12.285, 8.362], [-5.888, -18.427, 8.362], [-9.42, -16.379, 8.362], [-4.71, -4.095, 7.0], [-1.178, -2.047, 7.0], [-8.242, -18.427, 7.0], [-4.71, -8.19, 7.0], [-1.178, -6.142, 7.0], [-4.71, -12.285, 7.0], [-8.242, -10.237, 7.0], [-4.71, -16.379, 7.0], [-8.242, -14.332, 7.0]]}, "structure_after_dft": {"cell_A": [[-7.065, 0.0, 0.0], [-3.532, -18.427, 0.0], [0.0, 0.0, 28.095]], "symbols": ["Ge", "Ge", "S", "S", "Ge", "Ge", "S", "S", "Ge", "Ge", "S", "S", "Ge", "Ge", "S", "S", "Ge", "Ge", "S", "S", "Ge", "Ge", "S", "S", "Ge", "Ge", "S", "S", "Ge", "Ge", "S", "S", "Te", "Te", "Te", "Te", "Te", "Te", "Te", "Te", "Te", "Pt", "Pt", "Pt", "Pt", "Pt", "Pt", "Pt", "Pt", "Pt", "Te", "Te", "Te", "Te", "Te", "Te", "Te", "Te", "Te", "Te", "Te", "Te", "Te", "Te", "Te", "Te", "Te", "Te", "Pt", "Pt", "Pt", "Pt", "Pt", "Pt", "Pt", "Pt", "Pt", "Te", "Te", "Te", "Te", "Te", "Te", "Te", "Te", "Te"], "positions_A": [[-15.945, -30.695, 18.312], [-14.199, -28.389, 20.947], [-15.967, -29.988, 20.623], [-14.196, -27.681, 18.64], [-15.971, -26.082, 18.314], [-14.199, -23.765, 20.907], [-15.959, -25.38, 20.629], [-14.199, -23.066, 18.586], [-15.996, -21.477, 18.307], [-14.2, -19.152, 20.882], [-15.955, -20.777, 20.622], [-14.201, -18.466, 18.555], [-12.453, -30.687, 18.311], [-10.666, -28.377, 20.929], [-12.427, -29.987, 20.625], [-10.666, -27.713, 18.614], [-12.424, -26.08, 18.313], [-10.667, -23.783, 20.968], [-12.435, -25.38, 20.627], [-10.667, -23.121, 18.662], [-12.403, -21.482, 18.306], [-10.669, -19.191, 20.985], [-12.442, -20.776, 20.618], [-10.667, -18.512, 18.687], [-12.399, -16.88, 18.302], [-10.668, -14.587, 20.978], [-12.442, -16.171, 20.614], [-10.665, -13.884, 18.682], [-8.938, -16.871, 18.303], [-7.134, -14.551, 20.893], [-8.89, -16.172, 20.618], [-7.136, -13.874, 18.571], [-7.042, -4.084, 15.115], [-3.529, -2.052, 15.132], [0.029, 0.011, 15.11], [-7.053, -8.186, 15.112], [-3.523, -6.156, 15.131], [-7.062, -12.283, 15.11], [-3.515, -10.252, 15.117], [-7.065, -16.378, 15.119], [-3.506, -14.334, 15.107], [-5.874, -6.143, 13.759], [-2.348, -4.096, 13.77], [-5.874, -2.046, 13.751], [-5.875, -10.239, 13.757], [-2.349, -8.192, 13.756], [-5.874, -14.333, 13.759], [-2.347, -12.287, 13.738], [-5.876, -18.426, 13.768], [-9.407, -16.379, 13.737], [-4.697, -4.098, 12.442], [-1.174, -2.047, 12.444], [-8.225, -18.432, 12.432], [-4.702, -8.191, 12.44], [-1.173, -6.14, 12.442], [-4.706, -12.286, 12.433], [-8.233, -10.236, 12.43], [-4.707, -16.381, 12.435], [-8.227, -14.334, 12.424], [-7.065, -4.095, 9.886], [-3.532, -2.047, 9.886], [0.0, 0.0, 9.886], [-7.065, -8.19, 9.886], [-3.532, -6.142, 9.886], [-7.065, -12.285, 9.886], [-3.532, -10.237, 9.886], [-7.065, -16.379, 9.886], [-3.532, -14.332, 9.886], [-5.888, -6.142, 8.565], [-2.355, -4.095, 8.565], [-5.888, -2.047, 8.565], [-5.888, -10.237, 8.565], [-2.355, -8.19, 8.565], [-5.888, -14.332, 8.565], [-2.355, -12.285, 8.565], [-5.888, -18.427, 8.565], [-9.42, -16.379, 8.565], [-4.71, -4.095, 7.204], [-1.178, -2.047, 7.204], [-8.242, -18.427, 7.204], [-4.71, -8.19, 7.204], [-1.178, -6.142, 7.204], [-4.71, -12.285, 7.204], [-8.242, -10.237, 7.204], [-4.71, -16.379, 7.204], [-8.242, -14.332, 7.204]]}}], "run_times": ["starting structure from the learned potential PET-MAD, 2 runs (66 to 86 atoms): 25 to 29 s each on 16 vCPUs (AMD EPYC).", "r²SCAN+rVV10 relaxation in our DFT code, 2 runs (66 to 86 atoms): 1,240 to 1,497 s each on 16 vCPUs (AMD EPYC, Intel Xeon).", "r²SCAN+rVV10 single point in our DFT code (66 atoms): 281 s on 16 vCPUs (AMD EPYC).", "r²SCAN+rVV10 single points on the whole and its two parts in our DFT code, 2 runs (66 to 86 atoms): 249 to 446 s each on 16 vCPUs (AMD EPYC).", "r²SCAN+rVV10 single point in our DFT code (86 atoms): 308 s on 60 vCPUs (Intel Xeon)."]}